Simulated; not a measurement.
{"material": "amorphous Be₀.₆Ge₀.₄O₁.₂N₀.₁₃ on InAs", "family": "amorphous insulators on silicon, germanium and other cubic channels", "design": {"channel": "InAs", "host": "Be", "guest": "Ge", "share": 0.4, "nitrogen": 0.1}, "what": "one cell of amorphous Be₀.₆Ge₀.₄O₁.₂N₀.₁₃", "formula": "Be34Ge23N8O68", "method": "Quenched from the melt with the learned potential PET-MAD, which also gave the vibrations, and relaxed with its cell in r²SCAN (our DFT code). The gap with vibrations is from one snapshot, so its difference from the gap at rest is noisy. A gap is at Γ. It passes over one filled level for every 20 anions, and up to as many empty ones that are spread over fewer than ten atoms. The optical permittivity is from r²SCAN in VASP.", "check_against_measurements": {"summary": "This method failed its check, against internal photoemission from one group on 12 channels and photoemission from seven groups on silicon. Between channels, a change in the insulator's conduction edge over the channel's valence edge was 0.68 eV off (root mean square), where 0.5 was allowed and predicting no change gives 0.70. A change of insulator was 0.69 eV off for electrons, against 0.64, and 0.87 for holes, against 0.92. Without silica, both were about twice as far off as predicting no change. Against internal photoemission, the conduction edges of insulators other than silica lay 0.5 eV too low on silicon, on average, and 0.5 eV too high on germanium. Barriers for holes were 0.7 eV too high on average, and Al₂O₃'s and HfO₂'s on silicon 0.9 to 2.3 eV too high. Nine of the alloy channels weren't compared, SiGe among them. The channel's gap, which the barrier for electrons subtracts, is unchecked, as are the density, the permittivity and the bonds.", "properties": {}}, "caveats": ["By our own rule, a cell is partly crystallised if its cations' strongest Bragg peak is over half a perfect crystal's. Glassy ones have 0.15 to 0.4 of it, and some lie between.", "The hybrid's gaps of these glasses can miss those of real films by about 2 eV either way. Silica's is 9.9 eV against a measured 8.9 (Afanas'ev and Stesmans, 2000)."], "quench_ps": 15.3, "partly_crystallised": false, "density_g_cm3": 3.263, "optical_permittivity_zz": 2.788, "gap_ev": {"r2scan": 3.624, "hse06": 4.769, "dielectric_dependent_pbe0": 6.63, "dielectric_dependent_pbe0_with_vibrations": 6.258}, "cations": {"Be": {"anions_around": 3.471, "median_bond_angstrom": 1.594}, "Ge": {"anions_around": 4.13, "median_bond_angstrom": 1.79}}, "largest_force_left_ev_angstrom": 0.052, "structure_from_learned_potential": {"lattice_angstrom": [[11.719, 0.0, 0.0], [0.0, 11.719, 0.0], [0.0, 0.0, 11.719]], "sites_fractional": [["O", 0.1935, 0.8299, 0.1667], ["Be", 0.5832, 0.6043, 0.4532], ["Be", 0.6948, 0.3739, 0.0782], ["Ge", 0.7522, 0.2022, 0.7169], ["O", 0.188, 0.3833, 0.5678], ["O", 0.5749, 0.0327, 0.0939], ["O", 0.4628, 0.8318, 0.0673], ["O", 0.9514, 0.4734, 0.5796], ["Be", 0.4635, 0.0921, 0.1348], ["O", 0.6489, 0.5175, 0.3747], ["Be", 0.4086, 0.0654, 0.9234], ["O", 0.1909, 0.5025, 0.1344], ["O", 0.422, 0.5354, 0.6883], ["Ge", 0.3185, 0.8267, 0.5361], ["O", 0.5239, 0.1693, 0.4556], ["O", 0.3641, 0.0444, 0.0519], ["O", 0.7927, 0.731, 0.7018], ["Ge", 0.7567, 0.872, 0.6886], ["Be", 0.7708, 0.0374, 0.5269], ["O", 0.7517, 0.5409, 0.6625], ["O", 0.8988, 0.5407, 0.8114], ["O", 0.5784, 0.4008, 0.774], ["Ge", 0.9746, 0.7509, 0.4788], ["O", 0.3588, 0.4617, 0.9154], ["O", 0.2221, 0.3026, 0.7877], ["Be", 0.9336, 0.5485, 0.4736], ["O", 0.2537, 0.6383, 0.5778], ["O", 0.6195, 0.8597, 0.2425], ["Be", 0.3897, 0.6187, 0.582], ["Be", 0.2191, 0.7093, 0.9318], ["Be", 0.7575, 0.4936, 0.2956], ["Ge", 0.3797, 0.1663, 0.7322], ["O", 0.4977, 0.6644, 0.9011], ["Ge", 0.1826, 0.9905, 0.8961], ["Ge", 0.1546, 0.8405, 0.3097], ["O", 0.3107, 0.6711, 0.0266], ["Be", 0.4965, 0.8625, 0.2009], ["Be", 0.1866, 0.6295, 0.4608], ["O", 0.2259, 0.282, 0.0193], ["Be", 0.2656, 0.3319, 0.6611], ["O", 0.4842, 0.0681, 0.6739], ["O", 0.448, 0.5919, 0.4531], ["Be", 0.786, 0.9617, 0.927], ["Be", 0.2965, 0.5802, 0.12], ["Ge", 0.0416, 0.5592, 0.8529], ["O", 0.0881, 0.6736, 0.9289], ["O", 0.8512, 0.6674, 0.4876], ["Ge", 0.2169, 0.3741, 0.4194], ["O", 0.1173, 0.2965, 0.3507], ["Be", 0.6612, 0.182, 0.4718], ["O", 0.7819, 0.2637, 0.0522], ["O", 0.7057, 0.3043, 0.4358], ["O", 0.3873, 0.9307, 0.2358], ["Be", 0.3306, 0.9893, 0.3493], ["O", 0.236, 0.7578, 0.4119], ["Be", 0.5612, 0.9341, 0.9909], ["Ge", 0.4324, 0.2276, 0.3387], ["Be", 0.8624, 0.4552, 0.6749], ["Be", 0.5325, 0.969, 0.7524], ["Be", 0.6695, 0.4318, 0.6721], ["O", 0.7003, 0.1294, 0.5966], ["Ge", 0.1275, 0.3933, 0.067], ["O", 0.3962, 0.3115, 0.6676], ["N", 0.3993, 0.9356, 0.4646], ["O", 0.2744, 0.6665, 0.808], ["O", 0.0529, 0.6247, 0.4525], ["O", 0.7027, 0.8993, 0.0073], ["O", 0.014, 0.8098, 0.6098], ["O", 0.8196, 0.0127, 0.1878], ["N", 0.4367, 0.2171, 0.8804], ["Be", 0.0356, 0.2316, 0.2723], ["Ge", 0.3137, 0.9017, 0.0955], ["O", 0.1936, 0.9756, 0.3559], ["N", 0.7748, 0.4461, 0.1671], ["Ge", 0.3184, 0.3201, 0.9055], ["O", 0.1141, 0.5381, 0.7212], ["Be", 0.9635, 0.2425, 0.6378], ["O", 0.3016, 0.0636, 0.8347], ["O", 0.8634, 0.0705, 0.9539], ["O", 0.5862, 0.367, 0.0118], ["O", 0.0358, 0.2074, 0.8948], ["N", 0.0669, 0.9804, 0.7909], ["N", 0.3694, 0.3631, 0.3733], ["O", 0.631, 0.6929, 0.5384], ["O", 0.4787, 0.1998, 0.2048], ["O", 0.2473, 0.8654, 0.9537], ["Be", 0.8088, 0.6155, 0.7558], ["O", 0.0613, 0.0365, 0.538], ["Ge", 0.4088, 0.0754, 0.5238], ["O", 0.6032, 0.874, 0.686], ["Be", 0.0842, 0.312, 0.8237], ["Be", 0.2098, 0.6243, 0.6988], ["O", 0.0135, 0.0882, 0.3141], ["O", 0.3954, 0.5781, 0.2095], ["O", 0.8083, 0.922, 0.561], ["O", 0.1249, 0.056, 0.0161], ["Be", 0.7523, 0.6583, 0.5828], ["O", 0.0094, 0.8312, 0.3533], ["O", 0.8976, 0.1465, 0.7161], ["O", 0.0247, 0.3294, 0.7093], ["O", 0.2947, 0.1363, 0.6076], ["O", 0.8687, 0.4687, 0.3794], ["Ge", 0.0914, 0.9363, 0.6402], ["Be", 0.6366, 0.4153, 0.4583], ["Be", 0.4331, 0.7143, 0.0026], ["O", 0.4276, 0.7497, 0.6071], ["Ge", 0.3807, 0.5179, 0.3405], ["O", 0.3328, 0.1252, 0.382], ["Be", 0.7789, 0.177, 0.9587], ["Be", 0.0932, 0.1839, 0.0161], ["Be", 0.0665, 0.4353, 0.6353], ["O", 0.9255, 0.239, 0.5156], ["O", 0.7537, 0.0815, 0.4043], ["N", 0.6888, 0.1903, 0.8541], ["Ge", 0.8571, 0.3246, 0.4199], ["Be", 0.5558, 0.776, 0.6037], ["O", 0.5794, 0.4263, 0.5709], ["N", 0.8838, 0.2502, 0.2851], ["Be", 0.0905, 0.0409, 0.412], ["N", 0.0304, 0.2858, 0.1241], ["Ge", 0.9635, 0.0859, 0.8396], ["Ge", 0.69, 0.9513, 0.1529], ["Ge", 0.8771, 0.3325, 0.1513], ["O", 0.5079, 0.9795, 0.8801], ["Be", 0.4872, 0.4132, 0.6678], ["Ge", 0.3994, 0.5821, 0.83], ["O", 0.2309, 0.8806, 0.6457], ["O", 0.2307, 0.5245, 0.3826], ["Ge", 0.8631, 0.0975, 0.3033], ["Ge", 0.5786, 0.2978, 0.8835], ["O", 0.807, 0.9471, 0.8024], ["O", 0.7788, 0.3436, 0.6798], ["O", 0.0747, 0.4251, 0.9227]]}, "structure_after_r2scan": {"lattice_angstrom": [[11.721, -0.135, 0.132], [-0.135, 11.838, -0.117], [0.132, -0.117, 11.655]], "sites_fractional": [["O", 0.1953, 0.8309, 0.1683], ["Be", 0.5856, 0.5986, 0.4545], ["Be", 0.6977, 0.3713, 0.0814], ["Ge", 0.7536, 0.2026, 0.7163], ["O", 0.1906, 0.3791, 0.5678], ["O", 0.5781, 0.0337, 0.0934], ["O", 0.4571, 0.837, 0.0645], ["O", 0.9551, 0.4688, 0.5811], ["Be", 0.4678, 0.0935, 0.1356], ["O", 0.6558, 0.5133, 0.3778], ["Be", 0.4082, 0.0703, 0.9234], ["O", 0.1862, 0.507, 0.1346], ["O", 0.4248, 0.5379, 0.6851], ["Ge", 0.3214, 0.8319, 0.5324], ["O", 0.5238, 0.1736, 0.457], ["O", 0.3666, 0.0494, 0.0531], ["O", 0.787, 0.7308, 0.7047], ["Ge", 0.7548, 0.8701, 0.6852], ["Be", 0.7652, 0.0336, 0.5243], ["O", 0.7535, 0.5393, 0.6639], ["O", 0.897, 0.5426, 0.8128], ["O", 0.577, 0.4035, 0.7761], ["Ge", 0.9761, 0.7467, 0.4816], ["O", 0.3595, 0.4659, 0.915], ["O", 0.2225, 0.3036, 0.7886], ["Be", 0.9377, 0.5441, 0.4765], ["O", 0.2541, 0.6311, 0.5772], ["O", 0.6134, 0.8595, 0.2375], ["Be", 0.3892, 0.6187, 0.5782], ["Be", 0.2173, 0.7068, 0.9327], ["Be", 0.7655, 0.4901, 0.2995], ["Ge", 0.3799, 0.1689, 0.7345], ["O", 0.4968, 0.6693, 0.8991], ["Ge", 0.1803, 0.9935, 0.8986], ["Ge", 0.1571, 0.8387, 0.3129], ["O", 0.3078, 0.6734, 0.0263], ["Be", 0.491, 0.8666, 0.1991], ["Be", 0.1887, 0.6263, 0.4616], ["O", 0.2264, 0.2885, 0.0199], ["Be", 0.2665, 0.3256, 0.6587], ["O", 0.4824, 0.0708, 0.6729], ["O", 0.4508, 0.589, 0.449], ["Be", 0.7845, 0.9608, 0.9226], ["Be", 0.2945, 0.5824, 0.1184], ["Ge", 0.0393, 0.5569, 0.8565], ["O", 0.0863, 0.6724, 0.9324], ["O", 0.8536, 0.6604, 0.4919], ["Ge", 0.2186, 0.3727, 0.4182], ["O", 0.1187, 0.2946, 0.3488], ["Be", 0.6618, 0.1809, 0.4725], ["O", 0.7788, 0.2595, 0.0562], ["O", 0.7088, 0.3018, 0.4377], ["O", 0.3857, 0.9387, 0.2345], ["Be", 0.329, 0.9939, 0.3495], ["O", 0.2384, 0.758, 0.4132], ["Be", 0.5609, 0.9398, 0.9865], ["Ge", 0.4343, 0.2295, 0.3398], ["Be", 0.8617, 0.455, 0.6752], ["Be", 0.5313, 0.9732, 0.7487], ["Be", 0.6698, 0.4302, 0.6742], ["O", 0.7001, 0.1282, 0.5962], ["Ge", 0.1256, 0.3952, 0.067], ["O", 0.3979, 0.3117, 0.6668], ["N", 0.3998, 0.9419, 0.4618], ["O", 0.2744, 0.6646, 0.8083], ["O", 0.0554, 0.6233, 0.4552], ["O", 0.6985, 0.8985, 0.0011], ["O", 0.0092, 0.8124, 0.6121], ["O", 0.8199, 0.0083, 0.1851], ["N", 0.4358, 0.2225, 0.8812], ["Be", 0.0363, 0.2312, 0.2699], ["Ge", 0.3127, 0.9078, 0.0942], ["O", 0.1925, 0.9746, 0.3604], ["N", 0.7792, 0.4417, 0.1708], ["Ge", 0.3193, 0.3248, 0.9047], ["O", 0.1141, 0.5343, 0.7244], ["Be", 0.9676, 0.238, 0.6356], ["O", 0.3016, 0.0658, 0.8366], ["O", 0.8578, 0.0718, 0.9519], ["O", 0.5904, 0.3713, 0.0143], ["O", 0.036, 0.2065, 0.8951], ["N", 0.0667, 0.9832, 0.7922], ["N", 0.3705, 0.3639, 0.369], ["O", 0.631, 0.6887, 0.5416], ["O", 0.4876, 0.2001, 0.2069], ["O", 0.2441, 0.8706, 0.9544], ["Be", 0.8095, 0.6169, 0.7574], ["O", 0.0609, 0.0374, 0.542], ["Ge", 0.4081, 0.0799, 0.5242], ["O", 0.6008, 0.8756, 0.6835], ["Be", 0.0842, 0.3111, 0.8244], ["Be", 0.2108, 0.6196, 0.6993], ["O", 0.0119, 0.0836, 0.3156], ["O", 0.3945, 0.5786, 0.2051], ["O", 0.8031, 0.9194, 0.5549], ["O", 0.124, 0.0611, 0.02], ["Be", 0.7506, 0.6542, 0.5857], ["O", 0.0115, 0.8248, 0.3559], ["O", 0.8973, 0.1468, 0.7154], ["O", 0.0267, 0.3258, 0.7095], ["O", 0.293, 0.138, 0.6115], ["O", 0.8754, 0.4632, 0.381], ["Ge", 0.0918, 0.9371, 0.6408], ["Be", 0.6408, 0.4118, 0.459], ["Be", 0.4304, 0.7188, 0.0012], ["O", 0.4257, 0.7519, 0.5988], ["Ge", 0.3819, 0.5166, 0.3354], ["O", 0.3318, 0.1287, 0.384], ["Be", 0.7736, 0.1757, 0.959], ["Be", 0.0898, 0.1858, 0.0173], ["Be", 0.0686, 0.4317, 0.6374], ["O", 0.9261, 0.2356, 0.515], ["O", 0.7494, 0.0786, 0.4024], ["N", 0.6879, 0.1945, 0.8545], ["Ge", 0.8609, 0.3208, 0.4215], ["Be", 0.5548, 0.7753, 0.6021], ["O", 0.5822, 0.4255, 0.572], ["N", 0.8861, 0.245, 0.285], ["Be", 0.0877, 0.0403, 0.4135], ["N", 0.0304, 0.285, 0.1235], ["Ge", 0.9612, 0.0868, 0.8375], ["Ge", 0.6886, 0.9492, 0.1489], ["Ge", 0.8769, 0.3274, 0.1529], ["O", 0.5076, 0.9859, 0.878], ["Be", 0.4872, 0.4151, 0.6681], ["Ge", 0.3995, 0.5843, 0.8282], ["O", 0.2295, 0.8803, 0.6436], ["O", 0.2319, 0.5215, 0.3812], ["Ge", 0.8627, 0.0938, 0.3021], ["Ge", 0.5797, 0.3019, 0.8846], ["O", 0.8072, 0.9489, 0.7968], ["O", 0.7778, 0.3436, 0.6804], ["O", 0.0702, 0.4246, 0.9244]]}, "run_times": ["r²SCAN and HSE06 on the channel's crystal in our DFT code (8 atoms): 52 s on 16 vCPUs (AMD EPYC).", "melt, quench and vibrations of the glass with PET-MAD, 6 runs (133 atoms): 1,301 to 3,089 s each on 4 vCPUs (AMD EPYC, Intel Xeon).", "r²SCAN relaxation of the glass in our DFT code, 6 runs (133 atoms): 210 to 521 s each on 16 vCPUs (AMD EPYC, Intel Xeon).", "levels of the glass in our DFT code, once with HSE06 and twice with dielectric-dependent PBE0, 6 runs (133 atoms): 269 to 486 s each on 16 vCPUs (AMD EPYC, Intel Xeon).", "melt and quench of the insulator on the channel with PET-MAD, 10 runs (298 atoms): 1,606 to 2,785 s each on 16 vCPUs (AMD EPYC).", "r²SCAN relaxation of the stack in our DFT code, 10 runs (298 atoms): 265 to 815 s each on 16 vCPUs (AMD EPYC, Intel Xeon)."]}